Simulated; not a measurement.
{"formula": "PbCl2", "space_group": "Pnma", "property": "surface energy and band edges", "of": {"face": "(1 0 1)", "termination": "Cl, with Pb at 0.57 Å beneath it as cut"}, "method": {"name": "r²SCAN+rVV10 on a slab, with HSE06 for the band edges that are marked so", "program": "dft", "known_error": "In our tests on ten faces, ionisation energies were on average 0.4 eV off in HSE06 and 0.8 in r²SCAN, and up to 1.1 and 1.7 too low (MgO), and seven faces' affinities 0.3 and 0.4 eV off on average, and up to 0.9 and 1.2; the surface energy is untested."}, "notes": ["The band edges are the crystal's own, and leave out the face's states in the gap.", "The cut breaks 11.3 Pb–Cl (3.06 Å) bonds per nm², for the two new faces together.", "The slab is bare and stoichiometric. A learned potential (PET-OMat) chose its cut and starting positions, from which r²SCAN+rVV10 relaxed it, with its middle held. A reconstruction may have been missed.", "The remaining notes are on the crystal's structure and ground state.", "Without spin–orbit coupling, the gap in r²SCAN+rVV10 of a halide of Tl or Pb is typically about 10% too narrow.", "With spin–orbit coupling a gap in r²SCAN+rVV10 is usually too narrow, so it needn't be nearer the real one than the gap without."], "values": {"surface_energy_J_per_m2": 0.35, "ionisation_energy_eV": 7.32, "electron_affinity_eV": 3.06, "ionisation_energy_hse06_eV": 7.68, "electron_affinity_hse06_eV": 2.87, "gap_at_face_eV": 3.55, "filled_surface_states_above_valence_top_eV": 0.19, "empty_surface_states_below_conduction_bottom_eV": 0.51, "tensile_surface_stress_averaged_over_directions_N_per_m": 0.4, "outer_atoms_move_out_from_slab_middle_A": {"Cl": 0.07}}, "structure": {"cell": {"a": 7.564, "b": 4.52, "c": 9.05}, "sites": [["Pb", "4c", 0.2382, 0.25, 0.0966], ["Cl", "4c", 0.0207, 0.25, 0.8382], ["Cl", "4c", 0.1422, 0.25, 0.4247]], "relaxed_in": "r²SCAN+rVV10", "starting_structure": "a measured one from the Crystallography Open Database", "slab": {"atoms": 36, "thickness_A": 17.4, "surface_cell": {"a": 4.52, "b": 11.8, "gamma": 90.0}}}, "ground_state": {"method": "r²SCAN+rVV10", "program": "dft", "energy_above_hull_meV_per_atom": 0, "magnetic_order": "none"}, "notes_on_the_results": {"notes": ["The values leave out spin–orbit coupling, which takes the crystal's gap from 4.25 to 3.55 eV, and can move both band edges."]}, "run_times": {"this_property": ["The learned potential PET-OMat, first guess at the structure, which DFT may not use (12 atoms): 10 s on 4 vCPUs (Intel Xeon).", "The learned potential PET-OMat, screening and relaxations of candidate slabs, 3 runs (at most 128 atoms): from 39 s (1 face) to 4.3 min (13 faces) on 16 vCPUs (AMD EPYC), summing to 5.9 min.", "r²SCAN+rVV10 relaxation in a fixed cell, 8 runs (cell with vacuum): from 14 s (24 atoms, 8 k-points, 6 steps) to 37 s (36 atoms, 8 k-points, 6 steps) on 16 vCPUs (Intel Xeon), summing to 2.6 min.", "r²SCAN+rVV10 single point, 9 runs: from 7 s (12 atoms, 45 k-points) to 29 s (24 atoms, 15 k-points, cell with vacuum) on 4 vCPUs (Intel Xeon), summing to 2.6 min.", "r²SCAN+rVV10 single point, 6 runs (cell with vacuum): from 10 s to 12 s (both of those: 36 atoms, 15 k-points) on 16 vCPUs, summing to 64 s.", "r²SCAN+rVV10 single point with band energies, 4 runs (36 atoms, cell with vacuum): from 19 s (15 k-points, bands at 18 k-points) to 50 s (15 k-points, bands at 22 k-points) on 16 vCPUs (Intel Xeon), summing to 2.5 min.", "r²SCAN+rVV10 single point with band energies, 2 runs (12 atoms, bands at 1 k-point): 5 s (16 k-points) and 5 s (45 k-points) on 4 vCPUs (Intel Xeon).", "HSE06 single point with band energies (12 atoms, 16 k-points, bands at 6 k-points): 14 s on 16 vCPUs (Intel Xeon).", "HSE06 single point, 4 runs (24 atoms, 6 k-points, cell with vacuum): 26 to 54 s each on 16 vCPUs (Intel Xeon), summing to 2.3 min.", "Together these used 4.1 vCPU-hours.", "These runs were for 4 cuts of its faces together."]}}